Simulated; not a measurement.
{"formula": "CdZn4Se4S", "space_group": "Imm2", "property": "point defect", "of": {"defect": "Li on Zn's site", "site": ["Zn", "4d", 0, 0.4007, 0.0198]}, "method": {"name": "HSE06 supercell at one k-point, with the atoms held where r²SCAN left them after a search in PBEsol, and corrected for its size", "program": "VASP 6.6.1, with our DFT code for the band gap and the permittivities, and pydefect 0.10.1 for the correction", "known_error": "Only two deep acceptors' levels were checked, which were 0.06 and 0.13 eV deeper than measured."}, "notes": ["Only the nearest neighbours are listed, so longer bonds may be left out.", "A shallow level's depth isn't the hybrid's own, since the model takes its mass and permittivity from the study in r²SCAN.", "The remaining notes are on the crystal's structure and ground state.", "The gap in r²SCAN is typically 20 to 30% too narrow, by our tests."], "caution": "Some of these results are doubtful; see the notes after them.", "structure": {"cell": {"a": 4.03, "b": 20.11, "c": 5.722}, "sites": [["Cd", "2a", 0, 0, 0], ["Zn", "4d", 0, 0.203, 0.0213], ["Zn", "4d", 0, 0.4007, 0.0198], ["Se", "4d", 0, 0.105, 0.2758], ["Se", "4d", 0, 0.3016, 0.2743], ["S", "2b", 0, 0.5, 0.2309]], "relaxed_in": "r²SCAN", "starting_structure": "a calculated one from the Materials Project"}, "values": {"host_band_gap_eV": 2.3, "stable_charges": [0, -1], "transition_levels": [{"charges": "0/-1", "above_valence_band_eV": 0.07, "below_conduction_band_eV": 2.23, "kind": "shallow acceptor"}]}, "ground_state": {"method": "r²SCAN", "program": "our DFT code", "energy_above_hull_meV_per_atom": 13, "magnetic_order": "none"}, "notes_on_the_results": {"notes": ["Charges from +1 to −1 were calculated, in a supercell of 50 atoms whose images lie 9.9 Å apart. There, at one mean-value k-point, away from Γ, VASP relaxed ten defect structures with PBEsol, and then, with r²SCAN, the best at each charge that the defect held. A relaxation stops, often at its first step in the second functional, once it is predicted to gain under 4 meV more in the first or 8 meV in the second, and that gain is counted. One that runs out of steps may have up to 50 meV left. The size correction (after Kumagai and Oba) uses a static permittivity of 9.5. Of two sites it is on the one that is lowest at a charge of −1, by 0.02 eV in PBEsol. Its other charges were started only there, and on another site its levels may differ.", "VASP then ran HSE06 on two of the defect's structures and on the perfect cell, with the atoms held. Those are the states that were stable in r²SCAN or might become so, and the hybrid hasn't tested any other charge. The valence-band top is the perfect cell's highest level, moved by r²SCAN's step from its k-point to the true top, and the gap of 2.3 eV is HSE06's by our DFT code.", "As the Fermi level rises through the gap, the defect's charge goes from 0 to −1. (0/−1) is shallow: no deeper state of its hole was found, and a hydrogen-like model with a calculated band mass of 0.47 free-electron masses binds it by roughly 0.071 eV. No positive state was found to be stable in the gap.", "Counting from the valence-band top, the study from r²SCAN's energies, in the same gap, has (0/−1) shallow, about 0.071 eV from the valence-band top by a hydrogen-like model.", "At a charge of −1, it has 1 S at 2.36 Å and 3 Se at 2.49 Å, where Zn had 1 S at 2.33 Å and 3 Se at 2.46 Å.", "In HSE06 some of the charge is in a band at a charge of 0, so that state is left out.", "These further numbers aren't settled. A state at a charge of 0 isn't counted, since some of the charge is in a band. If it is counted, then by HSE06's own states, at 0 and −1, (0/−1) lies 0.16 eV above the valence-band top. The energy of so spread a hole depends on the cell. At its one k-point, the perfect crystal's highest filled level lies 0.20 eV below the valence-band top, and the hole gains up to 0.11 eV by exchange with itself."]}, "run_times": {"this_property": ["Our DFT code, r²SCAN single point (10 atoms, 40 k-points): 6 s on 4 vCPUs (AMD EPYC 9R45).", "Our DFT code, HSE06 single point (10 atoms, 48 k-points): 54 s on 16 vCPUs (Intel Xeon).", "Our DFT code, r²SCAN single point with band energies (10 atoms, 100 k-points, bands at 4 k-points): 33 s on 4 vCPUs (Intel Xeon Platinum 8259CL).", "Our DFT code, r²SCAN DFPT Γ-point phonons, permittivity and Born charges with their ground state (10 atoms, 60 k-points, 405-point k-mesh for the density and further k-points of its own for the field's response): 6.5 min on 4 vCPUs (Intel Xeon 6975P-C).", "pydefect, finite-size charge corrections, 10 runs: 2 to 3 s each on 4 vCPUs (AMD EPYC), summing to 25 s.", "Its runs, timed or not, include those on the perfect crystal, and the semilocal search for the defect's structures."]}}